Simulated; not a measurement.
{"material": "rutile TiO₂ with 3 Ga for Ti and 1 interstitial Ga in 16 formula units, in the lowest arrangement found, stress-free", "wanted": "its permittivity, soft modes and gap, as a capacitor's dielectric", "series": ["rutile TiO₂ with 3 M for Ti and 1 interstitial M in 16 formula units, in the lowest arrangement found, stress-free: M changes", "rutile TiO₂ with n times 3 Ga for Ti and 1 interstitial Ga, in the lowest arrangement found, stress-free: the share changes"], "method": "Plane-wave PAW DFT in VASP 6.6.1 (a patched build, r10), at 0 K and without spin, in a neutral periodic cell, Ti₁₃Ga₄O₃₂. It has a cutoff of 600 eV, mostly the GW potentials, a correction for Pulay stress, and 8 k-points, moved a quarter of a step off Γ. The learned potential PET-MAD relaxed all 147 distinct arrangements of the added and missing atoms. It then searched for distortions from 222 shaken starts, and PBEsol relaxed its lowest 6 minima and went on from the lowest. The arrangements had two searches, of which the second and longer favoured symmetric ones, and replaced the first only if PBEsol put it 3 meV per formula unit lower. As the cell repeats, its added Ga atoms form endless rows of sites under 4.7 Å apart. Each functional relaxed the atoms and the lattice itself, and went on downhill wherever a vibration at Γ was unstable, alone or with a strain, whose stiffness was taken from the learned potential. So only distortions with this cell's period were tried. Force constants are by central differences: along all 144 directions in PBEsol, and along the soft and polar ones (14 in r²SCAN+rVV10 and 16 in the LDA) in the others, with PBEsol's between the rest. Optical permittivities and Born charges are by perturbation theory, which VASP doesn't have for meta-GGAs. So each permittivity that is labelled r²SCAN+rVV10 has that functional's structure and forces, but PBEsol's optical part and Born charges on that structure. For fields of 1 MV/cm, the atoms are relaxed at fixed strain under the field's forces on their zero-field Born charges, with the symmetry that the field leaves. Gaps are on a finer mesh through Γ. A hybrid's is for the r²SCAN+rVV10 structure, as PBEsol's gap there plus the hybrid's change from it on a coarse mesh. The dielectric-dependent hybrid is PBE0 with its share of exact exchange set to 1 over PBEsol's mean optical permittivity there. In r²SCAN+rVV10 the force on an atom of Ga has a numerical ripple as it crosses the real-space grid. That was measured by sliding the whole crystal rigidly, at one k-point, and taken off the force constants, though some of it remains in the structure and in the values in a field. ", "definitions": "Permittivities are relative and at fixed strain, for one domain with classical ions at 0 K, and have no part from moving walls, hopping defects or carriers. a, b and c are the conventional axes of the ideal rutile structure, as this cell deforms them. Where it shears them, values along a, b and c are along the three perpendicular directions that lie nearest to them. A mean is a third of the trace. A numerical range is for every force constant being 0.1 eV/Å² stiffer or softer, and a permittivity is given as over a value where a direction that carries a dipole is too flat to resolve. The permittivity between two fields is the change in electric displacement over the change in field, each applied to the relaxed cell. An axis's soft mode is the lowest transverse vibration that gives at least a tenth of the ions' permittivity along it, or else the one that gives most. Where several give about a tenth, a slight change in the forces can change which that is. A negative frequency is an imaginary one. A polar distortion is one that allows a polarisation which the ions on their ideal sites wouldn't, and may be only a dopant's off-centring. Shifts are from the nearest ideal sites, less the anions' mean shift. Their polarisation has no part from the electrons, and includes that of the atoms that move around a dopant or vacancy, which isn't ferroelectricity. Space groups hold within 0.012 Å, and coordinations are Hoppe's effective ones. A cell's framework is the bonds of the cations on Ti's sites, up to 1.3 times each one's mean length. The cell counts as its phase while it keeps most of the ideal framework's bonds, gains few others, and keeps roughly its shape, so it may be tilted, distorted, or rebuilt around a dopant.", "known_errors": ["Against measurements, where the first method is judged by marks that were set beforehand. In these checks alone, a cell with any polar distortion counts as having a 1/ε of 0, since none of the measured crystals is ferroelectric.", "1/ε of rutile, anatase, SnO₂ and GeO₂ at room temperature, in r²SCAN+rVV10, PBEsol and the LDA: 7 values are off by a mean 27%, 31% and 21%, or with signs −23%, −31% and −19% (mark 20%). That misses.", "1/ε of rutile, titanates and BaZrO₃ under 50 K, in r²SCAN+rVV10, PBEsol and the LDA: 6 values are off by a mean 32%, 49% and 31%, or with signs −27%, −49% and −2.7% (mark 20%). That misses.", "1/ε between undoped oxides or their axes, in r²SCAN+rVV10, PBEsol and the LDA: 20 changes are off by 23%, 24% and 26% of their mean size (mark 50%); the sign is right in 20, 20 and 20 of 20 (mark 80%). That passes. Scored again afterwards, with each polar cell's own permittivity: 20 changes are off by 24%, 26% and 26% of their mean size; the sign is right in 20, 19 and 20 of 20.", "1/ε with doping or alloying, in rutile, perovskites and MgO, where Al in rutile has only a sign, in r²SCAN+rVV10, PBEsol and the LDA: 7 changes are off by 132%, 122% and 136% of their mean size (mark 50%); the sign is right in 8, 5 and 7 of 10 (mark 80%). That misses. Scored again afterwards, with each polar cell's own permittivity: 7 changes are off by 62%, 72% and 63% of their mean size; the sign is right in 8, 6 and 7 of 10.", "SrTiO₃'s permittivity between ±1 MV/cm at room temperature, from a fit that is probably extrapolated, and which of two directions in rutile a field lowers more, in r²SCAN+rVV10, PBEsol and the LDA: 1 value is off by 39%, 54% and 17%, or with signs 39%, 54% and 17% (mark 30%); the sign is right in 1, 1 and 1 of 1 (mark 100%). That misses.", "Undoped oxides' soft modes at room temperature, in r²SCAN+rVV10, PBEsol and the LDA: 11 values are off by a mean 17%, 27% and 15%, or with signs −14%, −27% and −9% (mark 15%). That misses.", "Undoped oxides' lattice constants at room temperature, in r²SCAN+rVV10, PBEsol and the LDA: 12 values are off by a mean 0.2%, 0.3% and 1.2%, or with signs −0.2%, −0.3% and −1.2% (mark 0.5%). That passes.", "Undoped oxides' optical permittivity, which for the first method is PBEsol's on its structure, in r²SCAN+rVV10, PBEsol and the LDA: 7 values are off by a mean 15%, 16% and 15%, or with signs 15%, 16% and 15% (mark 10%). That misses.", "Undoped oxides' gaps, mostly optical ones, in HSE06, the dielectric-dependent hybrid, r²SCAN+rVV10, PBEsol and the LDA: 18 values are off by a mean 8%, 6%, 29%, 42% and 40%, or with signs −2.6%, 3.0%, −29%, −42% and −40% (mark 10%); 11 changes are off by 38%, 20%, 38%, 48% and 43% of their mean size (mark 50%); the sign is right in 10, 11, 10, 9 and 10 of 11 (mark 80%). That passes.", "Undoped rutile TiO₂ is much too soft here. Its permittivity in r²SCAN+rVV10 is about 270 along a and 440 along c, against a measured 90 and 167 at room temperature, and 115 and 251 at 4 K (Samara and Peercy). So it probably turns polar too readily with strain or dopants. In PBEsol even the stress-free crystal distorts, by its vibration at (½, ½, ¼), which the real one doesn't.", "A ferroelectric cell's permittivity is that of one frozen domain. So a dopant or strain that makes it more polar can lower it here, and yet raise it at room temperature, by bringing the Curie point nearer. No such permittivity has a check against measurements.", "A finer k-mesh moved a soft mode's force constant by up to 0.1 eV/Å² in rutile, anatase and SrTiO₃, which is about 3% of a permittivity of 100, and 30% of one of 1,000. Equivalent axes can differ by as much. Four cases were repeated whole on finer meshes, which moved their gaps by under 1%.", "In the first 63 repeats in Quantum ESPRESSO, with other potentials, PBEsol's 1/ε differed by a median 3%. Soft crystals differed more: KTaO₃'s permittivity was about 330 here and 2,500 there, and BaO's 109 and 75.", "A doped cell is one arrangement, and not an average over them. So the arrangement, and the cell's shape, can decide the sign of a change, and of a trend with the share.", "The learned potential slightly favours polar forms. Of the first 135 cells that were searched again from another seed, two ended lower, by 1 and 4 meV per formula unit. "], "static_permittivity_along_a_b_c": {"r²SCAN+rVV10": [38.4, 46.1, 52.4], "PBEsol": [40.6, 49.6, 55.2], "LDA": [38.2, 44.7, 52.2]}, "mean_static_permittivity": {"r²SCAN+rVV10": 45.6, "PBEsol": 48.5, "LDA": 45.0}, "principal_static_permittivities": {"r²SCAN+rVV10": [36.6, 47.5, 52.8], "PBEsol": [37.2, 52.0, 56.1], "LDA": [36.4, 46.3, 52.4]}, "optical_permittivity_along_a_b_c": {"PBEsol on the r²SCAN+rVV10 structure": [5.91, 5.99, 7.17], "PBEsol": [5.84, 5.92, 7.11], "LDA": [5.97, 6.04, 7.21]}, "along c (the most polarisable axis in PBEsol)": {"static_permittivity's_numerical_range": {"r²SCAN+rVV10": [51.7, 53.1], "PBEsol": [54.3, 56.1], "LDA": [51.5, 52.9]}, "permittivity_between_fields_of_±1_MV_per_cm": {"r²SCAN+rVV10": 52.3, "PBEsol": 55.1, "LDA": 52.2}, "polarisation_gained_in_each_field_uC_per_cm2": {"r²SCAN+rVV10": [4.5, 4.59], "PBEsol": [4.72, 4.85], "LDA": [4.49, 4.58]}, "energy_stored_in_each_field_J_per_cm3": {"r²SCAN+rVV10": [2.24, 2.3], "PBEsol": [2.35, 2.43], "LDA": [2.24, 2.3]}}, "soft_mode_along_a_b_c_per_cm": {"r²SCAN+rVV10": [198, 224, 265], "PBEsol": [178, 212, 256], "LDA": [199, 222, 262]}, "its_share_of_the_ions'_permittivity": {"r²SCAN+rVV10": [0.19, 0.32, 0.17], "PBEsol": [0.15, 0.24, 0.21], "LDA": [0.27, 0.28, 0.18]}, "the_cell's_lowest_and_highest_optical_vibration_per_cm": {"PBEsol": [88, 819]}, "gap_eV": {"r²SCAN+rVV10": 2.59, "PBEsol": 2.23, "LDA": 2.17, "HSE06": 3.84, "dielectric-dependent hybrid": 3.69}, "dielectric-dependent_hybrid's_share_of_exact_exchange": 0.157, "space_group": {"r²SCAN+rVV10": "P1, whose arrangement is itself polar", "PBEsol": "P1, whose arrangement is itself polar", "LDA": "P1, whose arrangement is itself polar"}, "a_b_c_A": {"r²SCAN+rVV10": [4.696, 4.598, 2.941], "PBEsol": [4.711, 4.616, 2.934], "LDA": [4.656, 4.56, 2.915]}, "angles_deg": {"r²SCAN+rVV10": [90.0, 90.0, 89.2], "PBEsol": [90.0, 90.0, 89.0], "LDA": [90.0, 90.0, 89.3]}, "volume_per_formula_unit_A3": {"r²SCAN+rVV10": 31.75, "PBEsol": 31.89, "LDA": 30.95}, "mean_polar_shift_of_Ti_along_a_b_c_A": {"r²SCAN+rVV10": [0.006, 0.013, 0.016], "PBEsol": [0.006, 0.012, 0.018], "LDA": [0.007, 0.012, 0.014]}, "polarisation_of_the_ions'_shifts_by_formal_charges_uC_per_cm2": {"r²SCAN+rVV10": 3.1, "PBEsol": 3.4, "LDA": 2.9}, "what_explains_them_in_r²SCAN+rVV10": {"by_element": {"Ga": {"mean_bond_A": 1.97, "shortest_bond_A": 1.858, "coordination": 5.9, "largest_shift_A": 0.1, "mean_PBEsol_born_charge_along_a_b_c_e": [3.7, 4.06, 3.77]}, "Ti": {"mean_bond_A": 1.929, "shortest_bond_A": 1.79, "coordination": 5.3, "largest_shift_A": 0.41, "mean_PBEsol_born_charge_along_a_b_c_e": [5.22, 5.16, 6.73]}, "O": {"largest_shift_A": 0.23, "mean_PBEsol_born_charge_along_a_b_c_e": [-2.58, -2.6, -3.2]}}, "framework's_bonds": {"ideal": 96, "lost": 0, "new": 0}, "valence_edge": {"over_the_mean_potential_at_the_oxygen_cores_eV": 122.68, "elements'_shares": {"O": 0.98}}, "conduction_edge": {"over_the_mean_potential_at_the_oxygen_cores_eV": 125.27, "elements'_shares": {"Ti": 0.91, "O": 0.06}}}, "changes": {"from": "rutile TiO₂, stress-free", "1000 over the mean static permittivity": {"r²SCAN+rVV10": 18.8, "PBEsol": 18.5, "LDA": 18.1, "methods_agree_on_the_sign": "yes"}, "the permittivity between fields of ±1 MV/cm along the most polarisable axis": {"r²SCAN+rVV10": -251.7, "PBEsol": -359.9, "LDA": -219.8, "methods_agree_on_the_sign": "yes"}, "the gap, in eV": {"r²SCAN+rVV10": 0.38, "PBEsol": 0.36, "LDA": 0.33, "HSE06": 0.44, "dielectric-dependent hybrid": 0.69, "methods_agree_on_the_sign": "yes"}}, "r²SCAN+rVV10_structure": {"cell_A": [[4.73, 4.632, 5.886], [4.725, 4.627, -5.879], [-4.666, 4.564, -5.882]], "fractional_positions": {"Ga": "0.1111 0.3783 0.9938; 0.3713 0.1231 0.9977; 0.8781 0.1265 0.5024; 0.6304 0.6196 0.7536", "Ti": "0.0027 0.0233 0.9843; 0.1447 0.8729 0.5067; 0.9975 0.4842 0.5194; 0.3305 0.6171 0.4636; 0.2500 0.2311 0.5120; 0.6292 0.3862 0.5065; 0.5033 0.0334 0.4745; 0.2524 0.7633 0.9846; 0.6235 0.8623 0.9938; 0.4884 0.4705 0.0224; 0.9212 0.6284 0.0373; 0.7480 0.2187 0.0247; 0.7618 0.7779 0.4776", "O": "0.1058 0.0906 0.5110; 0.2258 0.2801 0.6959; 0.4767 0.0284 0.6921; 0.0338 0.4702 0.3137; 0.1106 0.5952 0.0092; 0.2669 0.2180 0.3035; 0.1434 0.1585 0.9882; 0.3468 0.3415 0.0111; 0.6040 0.0878 0.0099; 0.0245 0.9709 0.8036; 0.2781 0.7154 0.8065; 0.1376 0.6617 0.4893; 0.3671 0.8188 0.5258; 0.5169 0.4586 0.8103; 0.2180 0.7803 0.1892; 0.4003 0.3983 0.4899; 0.5926 0.5915 0.5239; 0.7725 0.2228 0.8069; 0.4798 0.5343 0.1992; 0.6469 0.1634 0.4906; 0.8508 0.3454 0.5106; 0.7244 0.2763 0.1999; 0.9847 0.0312 0.1996; 0.7290 0.7925 0.6865; 0.9682 0.5376 0.6887; 0.5241 0.9733 0.3005; 0.3985 0.9035 0.9895; 0.7698 0.7153 0.3006; 0.6517 0.6593 0.9733; 0.8494 0.8492 0.0102; 0.8785 0.4293 0.9768; 0.9037 0.9084 0.4890"}}, "run_times": ["a search with the learned potential PET-MAD, 2 runs (49 atoms): 337 to 338 s each on 16 vCPUs (AMD EPYC).", "a search with the learned potential PET-MAD, 2 runs (49 atoms): 261 to 356 s each on 32 vCPUs (AMD EPYC, Intel Xeon).", "PBEsol relaxation in VASP, 14 runs (49 atoms): 362 to 805 s each on 32 vCPUs (AMD EPYC).", "PBEsol forces on displaced atoms in VASP, 36 runs (49 atoms): 1,217 to 3,610 s each on 32 vCPUs (AMD EPYC, Intel Xeon).", "r²SCAN+rVV10 relaxation in VASP, 4 runs (49 atoms): 1,105 to 3,880 s each on 32 vCPUs (AMD EPYC, Intel Xeon).", "PBEsol permittivity and Born charges by perturbation theory in VASP, 3 runs (49 atoms): 1,479 to 2,336 s each on 32 vCPUs (AMD EPYC).", "r²SCAN+rVV10 forces on displaced atoms in VASP, 19 runs (49 atoms): 952 to 2,902 s each on 32 vCPUs (AMD EPYC, Intel Xeon).", "r²SCAN+rVV10 forces on a crystal that slides across the grid in VASP, 11 runs (49 atoms): 2,594 to 4,638 s each on 16 vCPUs (AMD EPYC, Intel Xeon).", "r²SCAN+rVV10 relaxation under constant forces in VASP, 2 runs (49 atoms): 1,834 to 2,535 s each on 32 vCPUs (Intel Xeon).", "r²SCAN+rVV10 levels on a fine mesh in VASP (49 atoms): 1,480 s on 32 vCPUs (AMD EPYC).", "PBEsol relaxation under constant forces in VASP, 2 runs (49 atoms): 359 to 689 s each on 32 vCPUs (AMD EPYC, Intel Xeon).", "PBEsol levels on a fine mesh in VASP, 3 runs (49 atoms): 776 to 877 s each on 32 vCPUs (AMD EPYC).", "LDA relaxation in VASP, 2 runs (49 atoms): 374 to 641 s each on 32 vCPUs (AMD EPYC, Intel Xeon).", "LDA forces on displaced atoms in VASP, 8 runs (49 atoms): 172 to 2,592 s each on 32 vCPUs (AMD EPYC, Intel Xeon).", "LDA permittivity and Born charges by perturbation theory in VASP (49 atoms): 4,796 s on 32 vCPUs (AMD EPYC).", "LDA relaxation under constant forces in VASP, 2 runs (49 atoms): 484 to 521 s each on 32 vCPUs (AMD EPYC).", "LDA levels on a fine mesh in VASP (49 atoms): 969 s on 32 vCPUs (AMD EPYC).", "HSE06 single point in VASP, 2 runs (49 atoms): 1,236 to 2,156 s each on 32 vCPUs (AMD EPYC, Intel Xeon).", "dielectric-dependent hybrid single point in VASP (49 atoms): 1,943 s on 32 vCPUs (AMD EPYC)."]}